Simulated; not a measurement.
{"formula": "TaVRh2", "space_group": "P4/mmm", "property": "magnetic moments under pressure", "method": {"name": "r²SCAN, from cells of slightly less and more volume with the shape and atoms relaxed, at 0 K", "program": "dft", "known_error": "In our tests of r²SCAN on three strongly magnetic metals, the net moment's fall with pressure was within 12% of the measured one in two of them, but three times too small in YFe₂, and in 29 crystals whose d ln m/d ln V was 1 or more, another meta-GGA found no magnetic order in half, and typically differed by a factor of two in the rest."}, "notes": ["The values leave out spin–orbit coupling.", "The remaining notes are on the crystal's structure and ground state.", "r²SCAN can give a metal moments that are too large, or that the real one lacks, and can choose the wrong order."], "caution": "The crystal's structure or ground state is in some doubt; see the notes after the results.", "values": {"log_moment_slope_with_log_volume": 2.39, "hydrostatic_bulk_modulus_GPa": 231}, "structure": {"cell": {"a": 3.985, "c": 3.711}, "sites": [["Ta", "1a", 0, 0, 0], ["V", "1c", 0.5, 0.5, 0], ["Rh", "2e", 0, 0.5, 0.5]], "relaxed_in": "r²SCAN", "starting_structure": "a calculated one from the Alexandria database"}, "ground_state": {"method": "r²SCAN", "program": "dft", "energy_above_hull_meV_per_atom": 32, "magnetic_order": "antiferromagnetic"}, "notes_on_the_results": {"notes": ["With 2% less and more volume (steps of 0.02 in ln V), and the shape and atoms relaxed, in the same magnetic order, the pressure changes by +4.82 and −4.41 GPa, which is a bulk modulus of 231 GPa. Each 1% of volume changes a by 0.39% and c by 0.21%.", "The integral of the spin density's size, which is 0.52 μB per atom, changes by −4.96% when squeezed and by +4.60% when stretched, so d ln m/d ln V is 2.39.", "The remaining notes are on the crystal's structure and ground state.", "In its magnetic order, a distortion strains the crystal by up to 0.8%, which is averaged out in the structure that is given."]}, "run_times": {"this_property": ["r²SCAN relaxation in a fixed cell, 6 runs (8 atoms, 800 k-points, spin-polarised, 1 step): 17 to 35 s each on 16 vCPUs (Intel Xeon), summing to 2.8 min."]}}